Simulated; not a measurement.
{"formula": "Hg3AsSe4Br", "space_group": "P6_3mc", "property": "refractive index and optical absorption", "method": {"name": "r²SCAN+rVV10 by independent particles, moved to HSE06's gap, without excitons, local fields, phonons or spin–orbit coupling", "program": "dft", "known_error": "In our tests on 54 crystals with direct gaps over 1.2 eV, it missed the refractive index measured below the gap by 3% on average, while Abbe numbers were about a quarter too high, and absorption near the edge was often only half the measured."}, "notes": ["Local fields, which are strong in a molecule or a molecular ion, would lower the index most along its bonds, and can halve the birefringence. If p, d or f levels of Hg form a band edge, spin–orbit coupling mixes them, which can shrink the spread between polarisations.", "The onsets share the error of HSE06's gap. In our tests on 150 semiconductors to which it gave 1 to 4 eV, HSE06 missed the measured gap by 0.3 eV on average, and was up to about 1 eV too narrow in ionic ones.", "Coordinates of k are in the reciprocal axes of the conventional cell.", "The remaining notes are on the crystal's structure and ground state.", "The gap in r²SCAN+rVV10 is typically 20 to 30% too narrow, by our tests."], "caution": "Some of these results are doubtful; see the notes after them.", "values": {"refractive_index_at_long_wavelengths": 2.84, "electronic_permittivity": 8.09, "refractive_index_at_589_nm": 3.35, "refractive_index_at_589_nm_by_polarisation": {"across c": 3.55, "along c": 2.92}, "birefringence_at_long_wavelengths": 0.351, "birefringence_at_589_nm": 0.629, "abbe_number": null, "onset_of_direct_absorption_at_1_per_μm_eV": 2.19, "onset_above_band_gap_eV": 0.28, "onset_of_direct_absorption_at_10_per_μm_eV": 2.56, "direct_absorption_at_589_nm_per_μm": 0, "efficiency_of_an_ideal_solar_cell_0.5_μm_thick_by_direct_absorption_percent": 15.7}, "structure": {"cell": {"a": 7.768, "c": 9.442}, "sites": [["Hg", "6c", 0.4971, 0.5029, 0], ["As", "2a", 0, 0, 0.02], ["Se", "2b", "1/3", "2/3", 0.1422], ["Se", "6c", 0.1496, 0.8504, 0.3779], ["Br", "2b", "1/3", "2/3", 0.7182]], "relaxed_in": "r²SCAN+rVV10", "starting_structure": "a measured one from the Crystallography Open Database"}, "measured": ["The measured optical gap is 2.1 eV, taken as an indirect gap, at an unstated temperature, from a Tauc plot of absorption, on a single crystal, taken here to be of the form with space group P6_3mc (Chen et al., Materials Horizons, 2023).", "A measured optical gap includes the effect of vibrations, which usually narrow it, by as much as 1 eV in the widest gaps. The exciton's binding lowers it too, and only some calculations include that. It can lie above a calculated one where the gap is indirect or forbidden, or where it is read from a Tauc plot, which depends on the kind of transition that is assumed."], "ground_state": {"method": "r²SCAN+rVV10", "program": "dft", "energy_above_hull_meV_per_atom": 0, "magnetic_order": "none"}, "notes_on_the_results": {"notes": ["Every transition is moved up by 0.52 eV, which makes the least direct gap 2.19 eV, as in HSE06. The band gap in HSE06 is 1.91 eV, and without phonons nothing is absorbed between the two.", "The transition across r²SCAN+rVV10's least direct gap, at a point near k = (0, 0, 0.3), is allowed: its Kane energy 2|p|²/m is 6.05 eV, as a mean over polarisations (9.1 across c and 0.00 along c). That is summed over the 2 transitions within about 0.03 eV of the lowest.", "Some polarisation reaches 1 per μm at 2.19 eV, and at 2.46 eV all of them do, a spread of 0.28 eV. By axis, it is first reached at 2.19 eV across c and 2.46 eV along c.", "Up to 9 eV, the mean ε₂, smoothed by 0.1 eV, has peaks of 12 at 4.2 eV and 6.6 at 6.9 eV.", "The mean index rises by 0.3906 from 656 to 486 nm, for an Abbe number of 6.0, which doesn't count, since the crystal absorbs at or near those wavelengths.", "Sunlight (AM1.5G) offers 16.7 mA/cm² above the band gap of 1.91 eV, of which a film 500 nm thick on a mirror, with no reflection at its front, absorbs 10.7 by direct transitions. With only the radiative loss of a perfect absorber with that gap, a film's efficiency would be 15.7%.", "Spin–orbit coupling, which is left out, narrows the least direct gap by 0.13 eV, and may move the onsets by as much. The absorption at 589 nm could then be much stronger."]}, "run_times": {"this_property": ["HSE06 single point with band energies (18 atoms, 48 k-points, bands at 5 k-points): 66 s on 32 vCPUs (AMD EPYC).", "r²SCAN+rVV10 single point with independent-particle optics (18 atoms, 48 k-points, 234 bands, k·p interpolation between the k-points): 2.0 min on 4 vCPUs (AMD EPYC).", "r²SCAN+rVV10 single point with independent-particle optics (18 atoms, 48 k-points, 1 k-point for the optics, 33 empty bands): 67 s on 4 vCPUs (AMD EPYC).", "Together these used 48 vCPU-minutes."]}}